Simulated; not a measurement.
{"formula": "ScMgAgSn", "space_group": "Pmmm", "property": "Mössbauer parameters", "of": {"nucleus": "119Sn"}, "method": {"name": "r²SCAN", "program": "dft", "known_error": "In our tests its isomer shifts missed 27 measured ones by 0.12 mm/s on average, and its splittings were typically a quarter off, and too large for tin(II)."}, "notes": ["The parameters are for atoms at rest. Velocities are for the γ ray of 23.87 keV. The splitting has the sign of eQVzz, for the excited level's tabulated quadrupole moment Q of −132 mb (Stone, IAEA, INDC(NDS)-0833, 2021).", "The isomer shift is against CaSnO₃ or SnO₂, from the density at the nucleus by a straight line that is fitted to the measured shifts of 27 sites. How well it ranks similar crystals hasn't been tested.", "Spin–orbit coupling is left out, which can move the gradients at and beside Sn. In our tests it moved some heavy elements' by next to nothing, and Bi's in Bi₂Se₃ by over half."], "values": {"sites": {"Sn": {"isomer_shift_mm_per_s": 1.9, "quadrupole_splitting_mm_per_s": -1.69, "Vzz_1e21_V_per_m2": 20.0, "asymmetry": 0.33, "Vzz_axis": "along c"}}}, "structure": {"cell": {"a": 4.079, "b": 4.348, "c": 4.652}, "sites": [["Sc", "1a", 0, 0, 0], ["Mg", "1g", 0, 0.5, 0.5], ["Ag", "1d", 0.5, 0, 0.5], ["Sn", "1f", 0.5, 0.5, 0]], "relaxed_in": "r²SCAN", "starting_structure": "a calculated one from the Alexandria database"}, "ground_state": {"method": "r²SCAN", "program": "dft", "energy_above_hull_meV_per_atom": 57, "magnetic_order": "none"}, "notes_on_the_results": {"notes": ["By Löwdin's projections, Sn's valence shell holds 1.57 s and 3.65 p electrons, of which the p orbital along the axis of Vzz holds 1.15 electrons, and the two across it 1.25 each on average. These counts move charge from anions to cations, so they compare only between sites with like neighbours, and to about 0.03 electron. In our tests an imbalance of under 0.2 electron followed the gradient poorly. In a few test crystals an s electron was worth about +3.6 mm/s of shift, and a p electron −0.4."]}, "run_times": {"this_property": ["r²SCAN single point with electric field gradients, 2 runs (4 atoms): 12 s (4,732 k-points) and 21 s (11,628 k-points) on 16 vCPUs (AMD EPYC).", "r²SCAN single point (4 atoms, 2,548 k-points): 27 s on 4 vCPUs (AMD EPYC).", "Together these used 11 vCPU-minutes."]}}